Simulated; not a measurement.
{"material": "amorphous Sn₀.₆Si₀.₄O₂ on 4H-SiC", "family": "amorphous insulators on GaN and silicon carbide", "design": {"channel": "4H-SiC", "host": "Sn", "guest": "Si", "share": 0.4, "nitrogen": 0}, "what": "band alignment of amorphous Sn₀.₆Si₀.₄O₂ on 4H-SiC(0001)", "method": "The line-up is the mean of 10 stacks in r²SCAN, and the insulator's edges are the median of 6 vibrating cells in dielectric-dependent PBE0. All were quenched with the learned potential PET-MAD. The channel's edges are HSE06's, with spin–orbit coupling. The code is our DFT code, but for the channel's lattice and spin–orbit shift and the permittivity, which are VASP's. The interfaces are abrupt, with no interlayer. A stack has a gap if r²SCAN gives it over 0.3 eV at its one k-point. The others are averaged in, and the barriers are unsound if they are the majority. The optical permittivity is from r²SCAN in VASP.", "check_against_measurements": {"summary": "Barriers for holes were compared with 18 photoemission values from three groups, mostly of simple oxides on GaN. A change of insulator within one group's values was 0.63 eV off, against 1.03 eV for predicting no change, but among the metal oxides alone it was hardly better than predicting no change. Barriers for electrons failed the same check (1.6 eV off, no better than no change), and oxynitrides, the interface's own dipole and the other properties are unchecked.", "properties": {"barrier for holes": {"bar": "missed, with an error in a change of 0.63 eV, where 0.5 was allowed and predicting no change gives 1.03", "least_change_taken_as_resolved": "0.65 eV"}}, "failed": {"barrier for electrons": "an error in a change of 1.63 eV, against a bar of 0.50 and 1.60 for predicting no change"}}, "known_limit": "Against 12 measured cases on GaN and SiC, ten of this method's conduction edges were within about 0.8 eV, as often high as low. MgO's was about 3 eV too low, and that of an oxide of Al and Ti 1.5 eV too high. So a change in the barrier for electrons between insulators was no better than predicting none.", "caveats": ["By our own rule, a cell is partly crystallised if its cations' strongest Bragg peak is over half a perfect crystal's. Glassy ones have 0.15 to 0.4 of it, and some lie between.", "The hybrid's gaps of these glasses can miss those of real films by about 2 eV either way. Silica's is 9.9 eV against a measured 8.9 (Afanas'ev and Stesmans, 2000), and MgO's barriers on GaN are 2.3 eV for holes and 0.1 for electrons, against a measured 1.2 and 2.8 (Supardan and colleagues, 2019)."], "percent_of_stacks_with_a_gap": 30.0, "channel_gap_ev": 3.137, "values": {"electron_barrier_ev": null, "hole_barrier_ev": null, "insulator_gap_ev": 4.785, "density_g_cm3": 4.231, "optical_permittivity": 2.937}, "standard_errors_of_sampling": {"electron_barrier_ev": 0.208, "hole_barrier_ev": 0.223, "insulator_gap_ev": 0.128, "density_g_cm3": 0.084, "optical_permittivity": 0.053}, "partly_crystallised_but_counted_with_the_rest": {"stacks": "0 of 10", "cells_of_the_glass": "0 of 6"}, "definitions": "The barrier for holes is the channel's valence edge less the insulator's, and that for electrons is the insulator's conduction edge less the channel's. By our own rule, the glass's valence edge passes over one filled level for every 20 anions, which in oxides usually puts it 0.2 to 0.7 eV under the highest, and with nitrogen can put it further. Its conduction edge passes over up to as many empty levels that are spread over fewer than ten atoms.", "notes_on_the_results": {"why_null": "Most of this design's stacks have no gap, so charge can cross their interfaces and pin the line-up. The mean barriers are left null, as are those of each stack with no gap."}, "run_times": ["r²SCAN and HSE06 on the channel's crystal in our DFT code (8 atoms): 8 s on 16 vCPUs (Intel Xeon).", "melt, quench and vibrations of the glass with PET-MAD, 6 runs (111 atoms): 2,092 to 2,720 s each on 4 vCPUs (AMD EPYC).", "r²SCAN relaxation of the glass in our DFT code, 6 runs (111 atoms): 182 to 500 s each on 16 vCPUs (AMD EPYC, Intel Xeon).", "levels of the glass in our DFT code, once with HSE06 and twice with dielectric-dependent PBE0, 6 runs (111 atoms): 338 to 710 s each on 16 vCPUs (AMD EPYC, Intel Xeon).", "melt and quench of the insulator on the channel with PET-MAD, 10 runs (285 atoms): 977 to 1,738 s each on 16 vCPUs (AMD EPYC, Intel Xeon).", "r²SCAN relaxation of the stack in our DFT code, 10 runs (381 atoms): 234 to 699 s each on 16 vCPUs (Intel Xeon)."]}